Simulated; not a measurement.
{"material": "amorphous Bi₆₃Te₃₇ oxide", "family": "optical oxide films and glasses", "design": {"base": "Te", "second": "Bi", "second_percent": 63, "third": null, "third_percent": 0, "fourth": null, "fourth_percent": 0}, "nominal_atomic_percent": {"Bi": 23.46, "O": 62.76, "Te": 13.78}, "method": "One cell of this glass, which learned potentials quenched from the melt and DFT then relaxed. One cell's values scatter about the glass's. Springs kept the hot anions from pairing. So fast a quench leaves more disorder than a real glass has, and the composition may really crystallise or unmix. VASP then calculated the cells in r²SCAN+rVV10 at one k-point, without spin. A cell counts as relaxed if no force is over 0.15 eV/Å. A learned potential proposes how the ions follow a strain or a field, and directions in which it slides are pinned. That can leave one cell's modulus a fifth too high. The moduli are Voigt's averages, an upper bound. Neighbours are counted within 1.32 times the cation's usual distance to its three nearest anions, and their means are over the cations. The mean bond length averages each kind of bond's median. The formation energy is from the elements' crystals and molecules, whose runs had their own cutoff and k-meshes, with no correction. The electrons' responses are plain r²SCAN's. The spectrum is of independent electrons on a finer mesh, with the empty bands raised by HSE06's shift. Tauc's line is fitted where α is 30,000 to 200,000 per cm, and no gap is given where it ends well below the cells' lowest transitions. The index is at 633 nm, from ε∞ in a finite field, with that spectrum's dispersion.", "check_against_measurements": {"summary": "Against measurements on dense films and bulk glasses of oxides and oxynitrides, this method's mean error, and its root-mean-square error in a change, were: density 1% low and 5% (45 cases); Young's modulus 18% low and 21% (29 cases); index 1% high and 3% (34 cases); dielectric constant κ 3% low and 37% (76 cases); Tauc gap 13% low and 23% (31 cases, and 1 with no value). Over amorphous materials of all sorts, they were 1% high and 2% for 50 bond lengths, and 1% high and 13% for 53 coordination numbers. No formation energy or thermal conductivity was compared.", "properties": {"density": {"bar": "met", "least_change_taken_as_resolved": "12%"}, "Young's modulus": {"bar": "missed, with an error in a change of 21% (23% among films), against a bar of 11% and 64% for predicting no change", "least_change_taken_as_resolved": "26%"}, "refractive index": {"bar": "missed, with an error in a change of 4.1% among films, against a bar of 3.5% and 19% for predicting no change", "least_change_taken_as_resolved": "7%"}, "dielectric constant κ": {"bar": "missed, with an error in a change of 37% (45% among films), against a bar of 15% and 90% for predicting no change", "least_change_taken_as_resolved": "57%"}, "Tauc gap": {"bar": "missed, with an error in a change of 23%, against a bar of 9% and 39% for predicting no change", "least_change_taken_as_resolved": "26%"}, "mean bond length": {"bar": "missed, with an error in a change of 2.7% among films, against a bar of 2% and 22% for predicting no change", "least_change_taken_as_resolved": "4%"}, "mean coordination number": {"bar": "missed, with an error in a change of 13% (15% among films), against a bar of 10% and 69% for predicting no change", "least_change_taken_as_resolved": "17%"}}}, "atoms_in_the_cell": {"Bi": 24, "O": 64, "Te": 14}, "density_g_per_cm3": 7.49, "youngs_modulus_gpa": 40.53, "mean_coordination": 4.816, "mean_bond_length_angstrom": 2.202, "formation_energy_ev_per_atom": -1.254, "bulk_modulus_gpa": 32.733, "shear_modulus_gpa": 15.665, "failures": [], "structure_from_the_learned_potential": {"cubic_cell_side_angstrom": 12.03, "positions_angstrom": {"Bi": [[8.821, 1.047, 1.917], [4.783, 0.754, 2.279], [9.71, 0.694, 8.729], [7.009, 7.845, 0.069], [2.326, 1.655, 4.695], [0.455, 8.593, 3.695], [10.936, 5.825, 1.23], [10.508, 9.19, 0.544], [3.485, 10.402, 4.672], [0.64, 11.198, 10.573], [7.122, 2.384, 4.728], [6.959, 11.263, 11.473], [5.251, 6.726, 9.174], [7.877, 4.269, 7.665], [11.921, 8.415, 7.63], [1.75, 6.217, 10.309], [3.919, 3.781, 7.986], [9.831, 6.106, 10.059], [3.951, 7.419, 2.746], [6.734, 9.564, 3.12], [5.004, 4.522, 0.203], [3.796, 9.611, 11.64], [1.742, 6.149, 5.737], [5.585, 6.848, 5.739]], "O": [[4.572, 3.419, 10.002], [0.148, 1.713, 4.048], [11.785, 9.255, 10.883], [7.949, 9.583, 0.826], [2.646, 10.471, 9.929], [10.053, 4.65, 8.228], [7.976, 2.761, 2.779], [3.913, 0.977, 8.947], [11.07, 4.022, 5.729], [2.465, 9.088, 3.154], [5.892, 9.258, 10.943], [5.568, 5.109, 7.488], [1.536, 4.094, 9.825], [9.54, 8.978, 7.613], [4.577, 8.027, 7.316], [8.269, 8.012, 10.017], [8.413, 0.126, 7.018], [5.023, 10.474, 8.483], [1.804, 1.464, 10.745], [6.75, 4.644, 4.523], [1.37, 4.005, 4.437], [4.867, 6.359, 11.385], [11.063, 6.985, 6.22], [5.669, 5.536, 2.107], [1.387, 11.613, 5.561], [1.106, 6.571, 3.786], [0.511, 6.695, 8.66], [8.189, 6.414, 6.765], [3.626, 8.225, 9.712], [2.813, 0.009, 3.363], [11.802, 5.689, 11.371], [4.03, 0.197, 6.384], [11.426, 0.202, 0.273], [8.304, 10.742, 9.492], [7.506, 9.982, 5.476], [2.84, 2.564, 2.585], [5.286, 1.868, 3.977], [2.899, 4.504, 0.532], [1.444, 8.271, 6.069], [9.44, 5.759, 4.196], [5.019, 8.523, 4.255], [3.397, 5.734, 8.834], [11.818, 10.586, 2.45], [11.452, 11.577, 7.649], [11.767, 7.795, 1.725], [3.735, 6.217, 4.872], [9.511, 4.344, 11.388], [8.776, 1.71, 11.843], [8.326, 0.312, 4.207], [6.934, 0.185, 1.594], [6.206, 1.296, 10.466], [1.138, 1.914, 6.982], [10.219, 2.13, 7.219], [7.691, 5.136, 9.573], [11.457, 2.333, 9.537], [5.139, 10.995, 3.374], [5.41, 8.626, 1.594], [5.592, 2.388, 7.219], [1.768, 11.014, 0.429], [8.37, 2.547, 9.254], [0.595, 4.101, 1.911], [4.709, 11.536, 11.713], [9.609, 7.185, 0.16], [7.222, 7.202, 3.628]], "Te": [[7.985, 3.236, 10.978], [0.688, 12.025, 1.668], [7.486, 5.443, 2.981], [7.914, 9.167, 8.545], [4.358, 1.533, 10.742], [2.387, 4.383, 2.437], [3.476, 9.467, 8.255], [8.972, 11.137, 5.535], [1.215, 0.079, 7.369], [11.471, 3.489, 7.632], [5.377, 0.51, 7.649], [0.597, 2.882, 10.95], [11.587, 3.509, 3.97], [9.307, 7.18, 5.446]]}}, "structure_relaxed_by_dft": {"cubic_cell_side_angstrom": 12.016, "positions_angstrom": {"Bi": [[8.788, 1.307, 2.031], [4.699, 0.755, 2.215], [9.731, 0.693, 8.916], [7.107, 7.806, 0.105], [2.161, 1.651, 4.592], [0.466, 8.596, 3.608], [10.817, 5.855, 1.161], [10.678, 9.265, 0.367], [3.39, 10.403, 4.63], [0.959, 11.185, 10.52], [6.862, 2.499, 4.781], [7.053, 11.245, 11.679], [5.336, 6.697, 9.214], [7.856, 4.217, 7.603], [11.975, 8.457, 7.594], [1.749, 6.268, 10.351], [3.906, 3.759, 7.991], [9.851, 6.167, 9.953], [3.925, 7.356, 2.818], [6.693, 9.584, 3.142], [4.955, 4.411, 0.288], [3.959, 9.522, 11.879], [1.776, 6.191, 5.721], [5.603, 6.893, 5.786]], "O": [[4.574, 3.11, 10.002], [11.95, 1.735, 3.98], [0.189, 9.173, 10.883], [7.946, 9.598, 0.968], [3.149, 10.677, 10.086], [10.017, 4.569, 8.221], [7.786, 2.975, 2.823], [3.752, 0.988, 8.569], [10.686, 3.854, 5.696], [2.468, 9.082, 3.014], [5.984, 9.27, 10.973], [5.577, 5.098, 7.489], [1.505, 4.15, 9.773], [9.643, 8.712, 7.781], [4.346, 7.903, 7.371], [8.053, 7.826, 9.914], [8.428, 11.903, 7.286], [4.999, 10.411, 8.084], [1.825, 1.542, 10.583], [6.711, 4.773, 4.605], [1.12, 4.033, 4.484], [5.146, 6.247, 11.415], [11.135, 6.967, 6.184], [5.639, 5.444, 2.15], [1.181, 11.592, 5.443], [1.247, 6.606, 3.717], [0.587, 6.73, 8.62], [8.24, 6.324, 6.765], [3.681, 8.199, 9.841], [2.668, 12.004, 3.234], [11.753, 5.678, 11.292], [3.869, 0.267, 6.117], [11.559, 0.099, 0.069], [8.818, 10.481, 9.875], [7.757, 10.024, 5.377], [2.539, 2.56, 2.434], [5.048, 2.048, 3.934], [2.836, 4.684, 0.558], [1.498, 8.318, 5.967], [9.491, 5.852, 4.155], [4.956, 8.558, 4.312], [3.52, 5.613, 9.087], [11.878, 10.51, 2.248], [11.447, 11.54, 7.786], [11.728, 7.8, 1.656], [3.808, 6.162, 4.883], [9.425, 4.467, 11.379], [8.659, 1.871, 11.913], [8.353, 0.593, 4.425], [6.991, 0.293, 1.769], [5.976, 0.648, 9.95], [1.086, 1.852, 6.943], [10.161, 2.014, 7.271], [7.644, 5.064, 9.549], [11.428, 2.401, 9.51], [5.096, 11.075, 3.448], [5.404, 8.541, 1.618], [5.536, 2.387, 7.127], [1.984, 11.19, 0.464], [8.277, 2.509, 9.299], [0.469, 4.297, 1.854], [4.975, 11.309, 0.35], [9.639, 7.306, 11.986], [7.125, 7.218, 3.653]], "Te": [[7.924, 3.376, 10.938], [0.711, 0.031, 1.602], [7.43, 5.465, 3.003], [8.078, 9.26, 8.672], [4.253, 1.217, 10.413], [2.246, 4.411, 2.422], [3.464, 9.396, 8.37], [9.071, 11.314, 5.602], [1.183, 0.017, 7.272], [11.384, 3.424, 7.54], [5.263, 0.464, 7.375], [0.608, 2.934, 10.886], [11.369, 3.526, 3.966], [9.348, 7.17, 5.493]]}}, "run_times": ["melt and quench on the learned potential PET-MAD-S 1.6 (with VASP's single points, to correct its pressure), 6 runs (102 atoms): 5,997 to 11,500 s each on 4 vCPUs (AMD EPYC).", "r²SCAN+rVV10 relaxation in VASP, 6 runs (102 atoms): 757 to 1,973 s each on 16 vCPUs (AMD EPYC, Intel Xeon).", "r²SCAN response to a field in VASP, 4 runs (102 atoms): 1,140 to 2,655 s each on 16 vCPUs (AMD EPYC).", "r²SCAN+rVV10 force constants in VASP, 3 runs (102 atoms): 372 to 1,128 s each on 16 vCPUs (AMD EPYC, Intel Xeon).", "r²SCAN+rVV10 elastic constants in VASP, 6 runs (102 atoms): 868 to 1,515 s each on 16 vCPUs (AMD EPYC, Intel Xeon).", "HSE06 levels in VASP, 4 runs (102 atoms): 125 to 335 s each on 16 vCPUs (AMD EPYC, Intel Xeon).", "r²SCAN optical spectrum in VASP, 4 runs (102 atoms): 523 to 1,008 s each on 16 vCPUs (AMD EPYC, Intel Xeon).", "a step, with no result: 2,504 s on 16 vCPUs (Intel Xeon)."]}